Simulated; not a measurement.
{"formula": "Na5GeP3", "space_group": "P2_1/c", "property": "band gap under pressure", "method": {"name": "r²SCAN, from cells of slightly less and more volume with the shape and atoms relaxed, at 0 K", "program": "dft", "known_error": "In our tests of r²SCAN on nine mostly stiff crystals without moments, the gap's dE/d ln V was on average 1.0 eV from the measured one and its dE/dP 7 meV per GPa, though a soft crystal's error per GPa can be many times that."}, "notes": ["The remaining notes are on the crystal's structure and ground state.", "The gap in r²SCAN is typically 20 to 30% too narrow, by our tests."], "caution": "Some of these results are doubtful; see the notes after them.", "structure": {"cell": {"a": 8.023, "b": 7.326, "c": 15.357, "beta": 121.38}, "sites": [["Na", "4e", 0.0607, 0.0053, 0.2418], ["Na", "4e", 0.2519, 0.5323, 0.584], ["Na", "4e", 0.3338, 0.6498, 0.2583], ["Na", "4e", 0.3408, 0.1636, 0.9191], ["Na", "4e", 0.413, 0.0164, 0.5877], ["Ge", "4e", 0.0141, 0.1427, 0.5865], ["P", "4e", 0.0206, 0.1868, 0.4336], ["P", "4e", 0.2632, 0.7376, 0.4191], ["P", "4e", 0.3112, 0.2358, 0.7272]], "relaxed_in": "r²SCAN", "starting_structure": "a calculated one from the Materials Project"}, "values": {"gap_slope_with_pressure_meV_per_GPa": -7.4, "gap_slope_with_log_volume_eV": 0.24, "least_direct_gap_slope_with_log_volume_eV": -0.61, "hydrostatic_bulk_modulus_GPa": 32.5}, "ground_state": {"method": "r²SCAN", "program": "dft", "energy_above_hull_meV_per_atom": 0, "band_gap_eV": 1.36, "magnetic_order": "none"}, "notes_on_the_results": {"notes": ["With 2% less and more volume (steps of 0.02 in ln V), and the shape and atoms relaxed, the pressure changes by +0.68 and −0.62 GPa, which is a bulk modulus of 32.5 GPa. Each 1% of volume changes a by 0.24%, b by 0.42% and c by 0.26%, and the angles too.", "The r²SCAN gap changes by −5 meV when squeezed and by +4 meV when stretched, so dE/d ln V is 0.24 eV and dE/dP is −7.4 meV per GPa.", "The least direct gap changes by +13 meV when squeezed and by −12 meV when stretched, so its dE/d ln V is −0.61 eV and its dE/dP is 18.7 meV per GPa.", "A slope of under 1 eV in the volume is within the method's error, so even its sign is unsure.", "The remaining notes are on the crystal's structure and ground state.", "Learned potentials relaxed some other structures of this formula and put them higher, and DFT didn't calculate them, so one may still be lower."]}, "run_times": {"this_property": ["r²SCAN relaxation in a fixed cell, 7 runs (36 atoms, 60 k-points): from 22 s (3 steps) to 1.9 min (4 steps) on 16 vCPUs, summing to 6.5 min.", "r²SCAN single point with band energies, 3 runs (36 atoms, 18 k-points, bands at 24 k-points): 11 to 20 s each on 16 vCPUs, summing to 47 s.", "Together these used 1.9 vCPU-hours."]}}